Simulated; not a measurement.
{"formula": "NiVO4", "space_group": "Imma", "property": "band gap", "method": {"name": "HSE06, without phonons or spin–orbit coupling", "program": "dft", "known_error": "In our tests on 44 magnetic insulators of 3d metals, HSE06 missed the measured gap, mostly an edge of absorption, by 0.7 eV on average, and was usually too wide."}, "notes": ["Whether the gap is direct is judged in the zone of the magnetic cell, which is twice as large as the crystal's primitive cell and folds its bands.", "The remaining notes are on the crystal's structure and ground state.", "r²SCAN+U can choose the wrong magnetic order, or give one to a crystal that really has none."], "values": {"band_gap_eV": 1.97, "gap_type": "indirect", "least_direct_gap_eV": 2.07, "sizes_of_the_largest_moments_within_atomic_spheres_μB": {"Ni": 0.91}}, "structure": {"cell": {"a": 5.715, "b": 6.108, "c": 6.813}, "sites": [["Ni", "4c", 0.25, 0.25, 0.25], ["V", "4e", 0, 0.25, 0.7084], ["O", "8h", 0, 0.052, 0.2369], ["O", "8i", 0.2365, 0.25, 0.5621]], "relaxed_in": "r²SCAN+U (U = 2.4 eV on Ni and 1 eV on V)", "starting_structure": "a calculated one from the Alexandria database"}, "ground_state": {"method": "r²SCAN+U", "program": "dft", "energy_above_hull_meV_per_atom": 128, "band_gap_eV": 0.61, "magnetic_order": "antiferromagnetic"}, "run_times": {"this_property": ["HSE06 single point (24 atoms, 36 k-points, spin-polarised): 4.7 min on 16 vCPUs (Intel Xeon)."]}}